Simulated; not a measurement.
{"material": "amorphous Al₅₇Ca₄₃ oxide", "family": "silicate glasses and oxynitrides", "design": {"base": "Al", "second": "Ca", "second_percent": 43, "third": null, "third_percent": 0, "fourth": null, "fourth_percent": 0, "nitrogen": 0}, "nominal_atomic_percent": {"Al": 24.95, "Ca": 18.82, "O": 56.24}, "method": "One cell of this glass, which learned potentials quenched from the melt and DFT then relaxed. One cell's values scatter about the glass's. Springs kept the hot anions from pairing. So fast a quench leaves more disorder than a real glass has, and the composition may really crystallise or unmix. VASP then calculated the cells in r²SCAN+rVV10 at one k-point, without spin. A cell counts as relaxed if no force is over 0.15 eV/Å. A learned potential proposes how the ions follow a strain or a field, and directions in which it slides are pinned. That can leave one cell's modulus a fifth too high. The moduli are Voigt's averages, an upper bound. Neighbours are counted within 1.32 times the cation's usual distance to its three nearest anions, and their means are over the cations. The mean bond length averages each kind of bond's median. The formation energy is from the elements' crystals and molecules, whose runs had their own cutoff and k-meshes, with no correction. The electrons' responses are plain r²SCAN's. The spectrum is of independent electrons on a finer mesh, with the empty bands raised by HSE06's shift. Tauc's line is fitted where α is 30,000 to 200,000 per cm, and no gap is given where it ends well below the cells' lowest transitions. The index is at 633 nm, from ε∞ in a finite field, with that spectrum's dispersion.", "check_against_measurements": {"summary": "Against measurements on dense films and bulk glasses of oxides and oxynitrides, this method's mean error, and its root-mean-square error in a change, were: density 1% low and 5% (45 cases); Young's modulus 18% low and 21% (29 cases); index 1% high and 3% (34 cases); dielectric constant κ 3% low and 37% (76 cases); Tauc gap 13% low and 23% (31 cases, and 1 with no value). Over amorphous materials of all sorts, they were 1% high and 2% for 50 bond lengths, and 1% high and 13% for 53 coordination numbers. No formation energy or thermal conductivity was compared.", "properties": {"density": {"bar": "met", "least_change_taken_as_resolved": "12%"}, "Young's modulus": {"bar": "missed, with an error in a change of 21% (23% among films), against a bar of 11% and 64% for predicting no change", "least_change_taken_as_resolved": "26%"}, "refractive index": {"bar": "missed, with an error in a change of 4.1% among films, against a bar of 3.5% and 19% for predicting no change", "least_change_taken_as_resolved": "7%"}, "dielectric constant κ": {"bar": "missed, with an error in a change of 37% (45% among films), against a bar of 15% and 90% for predicting no change", "least_change_taken_as_resolved": "57%"}, "Tauc gap": {"bar": "missed, with an error in a change of 23%, against a bar of 9% and 39% for predicting no change", "least_change_taken_as_resolved": "26%"}, "mean bond length": {"bar": "missed, with an error in a change of 2.7% among films, against a bar of 2% and 22% for predicting no change", "least_change_taken_as_resolved": "4%"}, "mean coordination number": {"bar": "missed, with an error in a change of 13% (15% among films), against a bar of 10% and 69% for predicting no change", "least_change_taken_as_resolved": "17%"}}}, "atoms_in_the_cell": {"Al": 24, "Ca": 18, "O": 54}, "density_g_per_cm3": 2.822, "youngs_modulus_gpa": 86.858, "mean_coordination": 4.69, "mean_bond_length_angstrom": 2.064, "formation_energy_ev_per_atom": -3.276, "static_dielectric_constant": 9.246, "refractive_index": 1.671, "tauc_gap_ev": 5.333, "bulk_modulus_gpa": 71.008, "shear_modulus_gpa": 33.507, "electronic_dielectric_constant": 2.738, "hse06_gap_between_levels_at_gamma_ev": 4.858, "failures": [], "structure_from_the_learned_potential": {"cubic_cell_side_angstrom": 10.961, "positions_angstrom": {"Al": [[6.469, 4.981, 6.002], [9.235, 3.848, 5.702], [4.549, 10.514, 7.922], [8.759, 8.543, 1.882], [0.348, 4.42, 3.36], [0.354, 8.273, 7.111], [2.397, 2.061, 6.807], [0.967, 2.2, 9.56], [4.624, 7.168, 4.621], [9.631, 1.865, 7.876], [1.562, 6.81, 5.048], [7.584, 5.4, 1.475], [7.506, 0.801, 8.629], [4.523, 4.419, 0.731], [3.065, 7.356, 7.411], [7.957, 9.132, 9.938], [10.822, 9.24, 4.239], [4.9, 9.611, 10.865], [7.213, 3.215, 3.751], [10.734, 7.916, 10.301], [1.104, 1.17, 3.897], [5.84, 9.827, 5.222], [8.688, 9.71, 6.795], [10.318, 4.868, 0.165]], "Ca": [[0.303, 5.033, 8.116], [6.969, 4.165, 9.543], [2.937, 10.207, 5.225], [5.582, 7.57, 1.87], [5.51, 2.202, 6.354], [3.683, 4.255, 4.076], [6.295, 7.567, 7.587], [3.763, 4.548, 8.244], [4.684, 1.183, 2.797], [2.096, 6.787, 2.052], [7.29, 0.668, 0.957], [2.196, 10.234, 1.224], [4.1, 1.495, 9.986], [8.65, 6.439, 4.217], [2.978, 7.178, 10.209], [1.541, 10.353, 8.85], [8.409, 0.419, 4.01], [1.857, 3.284, 1.142]], "O": [[8.646, 0.457, 7.261], [10.628, 6.2, 10.036], [0.215, 3.531, 10.354], [0.349, 6.725, 6.304], [8.084, 8.785, 8.184], [4.819, 3.546, 10.152], [6.02, 6.609, 5.517], [8.577, 4.7, 0.226], [5.809, 0.753, 8.277], [10.943, 1.071, 8.698], [0.941, 2.776, 3.188], [1.492, 1.191, 5.6], [2.068, 8.833, 7.15], [8.185, 5.187, 6.157], [8.29, 2.538, 5.001], [5.197, 0.459, 4.943], [6.362, 8.706, 10.546], [9.222, 8.521, 0.103], [1.657, 5.487, 3.917], [7.997, 10.863, 9.992], [7.794, 4.64, 3.0], [8.175, 2.401, 8.814], [7.564, 9.654, 5.441], [0.215, 5.017, 1.706], [10.738, 10.932, 3.752], [3.243, 6.844, 5.718], [6.917, 1.825, 2.772], [3.247, 0.626, 7.473], [3.886, 9.966, 9.454], [1.991, 2.939, 8.326], [4.977, 8.796, 4.096], [5.966, 5.413, 0.81], [3.516, 3.222, 6.157], [4.02, 3.252, 1.994], [10.193, 3.26, 7.027], [5.038, 9.337, 6.755], [1.445, 8.416, 4.25], [7.934, 10.022, 2.221], [5.887, 3.819, 4.78], [5.05, 0.238, 0.678], [3.028, 5.353, 0.522], [1.183, 8.398, 0.27], [10.246, 9.235, 6.02], [10.878, 8.698, 8.729], [7.798, 7.073, 2.037], [9.87, 8.216, 3.217], [2.509, 0.368, 3.144], [4.426, 7.108, 8.463], [3.852, 8.616, 0.91], [2.121, 6.176, 8.298], [1.939, 1.228, 10.694], [4.201, 6.326, 3.178], [5.908, 4.453, 7.553], [10.102, 4.708, 4.49]]}}, "structure_relaxed_by_dft": {"cubic_cell_side_angstrom": 10.953, "positions_angstrom": {"Al": [[6.463, 4.975, 6.006], [9.242, 3.851, 5.7], [4.537, 10.499, 7.915], [8.747, 8.546, 1.876], [0.348, 4.421, 3.35], [0.36, 8.267, 7.107], [2.386, 2.063, 6.802], [0.968, 2.202, 9.552], [4.622, 7.161, 4.619], [9.62, 1.862, 7.868], [1.554, 6.797, 5.036], [7.582, 5.404, 1.474], [7.493, 0.796, 8.615], [4.517, 4.415, 0.735], [3.072, 7.355, 7.398], [7.946, 9.119, 9.931], [10.811, 9.236, 4.234], [4.9, 9.591, 10.856], [7.207, 3.217, 3.75], [10.725, 7.917, 10.291], [1.099, 1.171, 3.894], [5.839, 9.811, 5.222], [8.687, 9.693, 6.788], [10.311, 4.869, 0.159]], "Ca": [[0.311, 5.035, 8.112], [6.952, 4.153, 9.554], [2.939, 10.198, 5.207], [5.576, 7.557, 1.87], [5.495, 2.201, 6.357], [3.683, 4.255, 4.079], [6.3, 7.541, 7.6], [3.763, 4.551, 8.244], [4.681, 1.173, 2.794], [2.123, 6.797, 2.051], [7.294, 0.699, 0.951], [2.204, 10.226, 1.226], [4.103, 1.485, 9.983], [8.64, 6.447, 4.226], [2.968, 7.177, 10.197], [1.537, 10.352, 8.851], [8.389, 0.418, 4.007], [1.858, 3.289, 1.135]], "O": [[8.64, 0.448, 7.252], [10.623, 6.201, 10.023], [0.206, 3.528, 10.346], [0.349, 6.719, 6.3], [8.083, 8.774, 8.178], [4.809, 3.538, 10.15], [6.015, 6.604, 5.519], [8.57, 4.709, 0.218], [5.795, 0.753, 8.264], [10.935, 1.07, 8.69], [0.94, 2.774, 3.176], [1.487, 1.187, 5.596], [2.075, 8.831, 7.142], [8.18, 5.182, 6.158], [8.295, 2.544, 4.994], [5.206, 0.458, 4.945], [6.355, 8.67, 10.533], [9.213, 8.512, 0.1], [1.664, 5.481, 3.899], [7.963, 10.848, 9.986], [7.786, 4.646, 3.002], [8.163, 2.396, 8.804], [7.564, 9.628, 5.435], [0.209, 5.018, 1.7], [10.723, 10.929, 3.748], [3.237, 6.835, 5.708], [6.904, 1.829, 2.769], [3.24, 0.628, 7.472], [3.877, 9.959, 9.454], [1.994, 2.942, 8.324], [4.965, 8.791, 4.091], [5.963, 5.405, 0.81], [3.506, 3.227, 6.15], [4.015, 3.247, 1.997], [10.195, 3.259, 7.027], [5.032, 9.318, 6.752], [1.442, 8.408, 4.245], [7.928, 10.03, 2.207], [5.883, 3.812, 4.785], [5.053, 0.225, 0.679], [3.026, 5.351, 0.52], [1.182, 8.4, 0.268], [10.243, 9.225, 6.012], [10.876, 8.7, 8.723], [7.789, 7.076, 2.034], [9.854, 8.215, 3.214], [2.507, 0.362, 3.148], [4.426, 7.097, 8.458], [3.851, 8.6, 0.914], [2.121, 6.179, 8.288], [1.944, 1.233, 10.687], [4.205, 6.316, 3.174], [5.905, 4.442, 7.557], [10.103, 4.72, 4.49]]}}, "run_times": ["melt and quench on the learned potential PET-MAD-S 1.6 (with VASP's single points, to correct its pressure), 6 runs (96 to 103 atoms): 3,314 to 5,915 s each on 4 vCPUs (AMD EPYC, Intel Xeon).", "r²SCAN+rVV10 relaxation in VASP, 6 runs (96 to 103 atoms): 323 to 555 s each on 16 vCPUs (AMD EPYC, Intel Xeon).", "r²SCAN response to a field in VASP, 4 runs (96 to 103 atoms): 1,334 to 1,666 s each on 16 vCPUs (AMD EPYC, Intel Xeon).", "r²SCAN+rVV10 force constants in VASP, 4 runs (96 to 103 atoms): 508 to 750 s each on 16 vCPUs (AMD EPYC).", "r²SCAN+rVV10 elastic constants in VASP, 6 runs (96 to 103 atoms): 757 to 1,427 s each on 16 vCPUs (AMD EPYC, Intel Xeon).", "HSE06 levels in VASP, 4 runs (96 to 103 atoms): 96 to 240 s each on 16 vCPUs (AMD EPYC, Intel Xeon).", "r²SCAN optical spectrum in VASP, 4 runs (96 to 103 atoms): 452 to 889 s each on 16 vCPUs (AMD EPYC, Intel Xeon)."]}